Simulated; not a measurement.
{"formula": "Cs2VTeSe2", "space_group": "C2/m", "property": "effective masses", "method": {"name": "r²SCAN+rVV10 without spin–orbit coupling or phonons, as the bare bands' conductivity masses, averaged over each edge's carriers at 300 K", "program": "The DFT code and BoltzTraP2 26.3.1"}, "notes": ["A carrier's mass is the harmonic mean over directions.", "The distance to the next band is the least at one k-point, among the states within 0.1 eV of the edge.", "The masses are averaged over magnetic domains.", "The moments are held in their order, which a real crystal may have lost at 300 K. Another order, even of nearly the same energy, can halve or double a heavy mass.", "Values are capped at 50 mₑ. A heavier mass is only rough, and the interpolation's noise can make it far too light.", "The remaining notes are on the crystal's structure and ground state.", "Without a U, the gap in r²SCAN+rVV10 of a compound with moments on an open d shell can be several times too narrow.", "r²SCAN+rVV10 can choose the wrong magnetic order, or give one to a crystal that really has none."], "caution": "Some of these results are doubtful; see the notes after them.", "structure": {"cell": {"a": 14.364, "b": 7.567, "c": 10.468, "beta": 125.16}, "sites": [["Cs", "4i", 0.0753, 0, 0.3554], ["Cs", "4i", 0.2754, 0, 0.164], ["V", "4i", 0.3983, 0, 0.8427], ["Te", "4i", 0.3998, 0, 0.6048], ["Se", "4g", 0, 0.2513, 0], ["Se", "4i", 0.2178, 0, 0.7778]], "relaxed_in": "r²SCAN+rVV10", "starting_structure": "a calculated one from the Open Quantum Materials Database"}, "values": {"electron_mass_mₑ": 3.7, "electron_masses_by_direction_mₑ": {"at 22° from the normal to the ab plane": 2.0, "along [10−1]": 4.5, "along b": 9.4}, "electron_density_of_states_mass_mₑ": 3.0, "effective_density_of_conduction_states_at_300_K_per_cm3": 1.3e+20, "distance_to_the_next_conduction_band_of_its_spin_eV": 0.04, "hole_mass_mₑ": 7.5, "hole_masses_by_direction_mₑ": {"along b": 3.1, "along c": 15, "normal to the bc plane": "over 50"}, "hole_density_of_states_mass_mₑ": 7.8, "effective_density_of_valence_states_at_300_K_per_cm3": 5.5e+20, "distance_to_the_next_valence_band_of_its_spin_eV": 0.0}, "ground_state": {"method": "r²SCAN+rVV10", "program": "dft", "energy_above_hull_meV_per_atom": 26, "magnetic_order": "antiferromagnetic"}, "notes_on_the_results": {"notes": ["Holes: 3.08 mₑ along b, 14.7 along c and 110 normal to the bc plane, with a harmonic mean of 7.47. Their density-of-states mass, with all bands and valleys, is 7.81 mₑ. At the edge's own wavevector, the next band of its spin lies 0.16 eV lower. Among the states within 0.1 eV of the edge, that vertical distance falls to zero.", "HSE06 puts a band edge in another valley, so the masses may differ from these.", "The gap of these bands, 0.81 eV, is well under HSE06's, 1.98, but HSE06 can overstate the gaps of such compounds, so either may be the nearer.", "The magnetic cell is twice as large as the crystal's primitive cell. That folds the bands, so the next band can be the same one, brought from another wavevector."], "on_the_method": {"known_error": "We have no test on magnets or on bands as narrow as its electrons' and holes', whose masses depend strongly on the functional, and whose real carriers often hop as small polarons."}}, "run_times": {"this_property": ["r²SCAN+rVV10 single point with band energies, 5 runs (24 atoms, 48 k-points, spin-polarised): from 89 s (bands at 37 k-points) to 4.7 min (bands at 320 k-points) on 16 vCPUs (AMD EPYC), summing to 17 min.", "BoltzTraP2, band interpolation and Boltzmann transport (24 atoms, 10 bands, 449 irreducible k-points): 4 s on 4 vCPUs (AMD EPYC).", "Together these used 4.6 vCPU-hours."]}}